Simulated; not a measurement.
{"formula": "WTe2", "space_group": "Pnma", "property": "relaxed structure and ground state", "method": {"name": "OFR2", "program": "VASP 6.6.1", "in_general": "The crystal is relaxed with density functional theory in VASP, a plane-wave PAW code, using OFR2, a meta-GGA functional that takes the density's Laplacian in place of the orbitals' kinetic energy, with spin. DFT starts from a learned potential's guess (PET-MAD or PET-OMat) where that lies near the starting structure, and from the starting structure too where the guess goes far. A few collinear magnetic orders are tried wherever a moment survives, and the relaxation keeps the starting symmetry unless such an order lowers it. All this is at 0 K, for perfectly ordered crystals, without zero-point energy, spin–orbit coupling, a Hubbard U or long-range dispersion forces. VASP gives the energies, forces and stresses, and our own optimiser moves the atoms and the cell, with the stress corrected for the finite cutoff. In our tests 14 of 17 magnets with up to four atoms gave a result, for 4 to 38 core-hours each, and most larger ones hadn't after three hours on 16 CPUs. Its stress missed its energy's slope by enough to move the volumes of elemental H, Mn and Fe by 4 to 5%, and its forces on Zr were noisy by up to 0.08 eV/Å. Two elements that it doesn't take here converged in it to energies that seem too low by over 0.1 eV per atom, and a compound could do the same.", "caveats": ["In our tests this functional took one or more elements, which it isn't run on, to energies that seem too low by over 0.1 eV per atom. A compound could do the same."]}, "values": {"volume_Å3_per_atom": 26.44, "density_g_per_cm3": 9.19, "formation_energy_eV_per_atom": -0.122, "band_gap_eV": 0.0, "magnetic_order": "none"}, "structure": {"cell": {"a": 6.255, "b": 3.486, "c": 14.549}, "sites": [["W", "4c", 0.1777, 0.25, 0.0073], ["Te", "4c", 0.0736, 0.25, 0.4], ["Te", "4c", 0.4202, 0.25, 0.6428]], "relaxed_in": "OFR2", "starting_structure": "a calculated one from the Materials Project", "before_relaxation": {"space_group": "Pmn2_1", "cell": {"a": 3.519, "b": 6.302, "c": 15.006}, "sites": [["W", "2a", 0, 0.044, 0], ["W", "2a", 0, 0.6004, 0.4856], ["Te", "2a", 0, 0.2042, 0.3955], ["Te", "2a", 0, 0.3027, 0.8545], ["Te", "2a", 0, 0.648, 0.0901], ["Te", "2a", 0, 0.8577, 0.6312]]}}, "notes_on_the_results": {"notes": ["Relaxed WTe₂: space group Pnma, 12 atoms in the primitive cell, 26.44 Å³ per atom, 9.19 g/cm³", "The crystal began in space group Pmn2_1 with 12 atoms in the primitive cell, and ended within 0.03 Å of this higher symmetry.", "Neighbours: W has 6 Te at 2.70 to 2.82 Å and 4 W (2 at 2.83 and 2 at 3.49 Å) [WTe₆ octahedron, angles 77 to 117°]. Te1 has 3 W (2 at 2.81 and 1 at 2.82 Å). Te2 has 3 W (2 at 2.70 and 1 at 2.71 Å).", "The strongest bonds, judged by their lengths, form layers, and the shortest contact between those is Te–Te at 4.13 Å.", "Formation energy: −0.122 eV per atom, from bcc W (space group Im-3m) and trigonal Te (space group P3_121).", "Magnetism: no moments. No lower state came from starting with parallel spins.", "Band gap (OFR2): none, as the valence and conduction bands overlap, by at least 0.16 eV. The density of states at the Fermi level, averaged over about 0.1 eV, is 0.14 per eV per atom."]}, "run_times": {"this_calculation": ["VASP, OFR2 single point, 2 runs (12 atoms, light settings): 4.2 min (84 k-points) and 6.5 min (16 k-points, spin-polarised) on 4 vCPUs (AMD EPYC).", "VASP, OFR2 single point (12 atoms, 84 k-points, spin-polarised, light settings): 2.8 min on 16 vCPUs (AMD EPYC).", "The learned potential PET-OMat, finite-difference Hessian to precondition DFT's relaxation, 3 runs (12 atoms): 8 to 18 s each on 4 vCPUs (AMD EPYC), summing to 34 s.", "VASP, OFR2 relaxation, 3 runs (12 atoms): from 10 min (64 k-points, 3 steps) to 33 min (64 k-points, 11 steps) on 16 vCPUs (AMD EPYC), summing to 60 min.", "VASP, OFR2 single point with band energies (12 atoms, 144 k-points, bands at 395 k-points): 11 min on 16 vCPUs (AMD EPYC).", "Together these used 20 vCPU-hours."]}}